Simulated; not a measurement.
{"formula": "Cs3RbNp2Se6", "space_group": "C2/m", "property": "relaxed structure and formation energy", "method": {"name": "r²SCAN+rVV10", "program": "dft", "known_error": "On compounds of Pa to Cm in our tests, with or without rVV10, it missed over 50 measured formation enthalpies by 0.07 to 0.08 eV per atom and 147 volumes by 2.2% on average."}, "notes": ["A learned potential took the relaxation's first steps, and DFT finished it. No distortion of lower symmetry was looked for, except any that an order of spins or orbitals brings, so the crystal may be unstable against one.", "The values with spin–orbit coupling rest on a further run, with no atom moved and the spins started along c. All the others leave it out. With Pa to Cm we haven't tested the coupling's effect on the formation energy against measurement, and it can differ much between functionals and between programs.", "The hull is built from a list of measured and predicted phases of these elements, in the same method. Most of those were relaxed by a learned potential and then loosely by DFT, which in a few left the potential's cell as it was.", "In our tests the cohesive energies of Th to Cm missed by up to 1 eV per atom.", "A label such as Cs1 counts that element's sites, in the structure's order.", "The formation energy is relative to bcc Cs, bcc Rb, α-Np and trigonal Se.", "Our list of phases has no other structure of this formula, so none was compared.", "A partly filled 5f shell has several states in r²SCAN, and a calculation can end in one that is up to 0.1 eV per atom above the lowest, with another gap and another ranking of the magnetic orders.", "The moments on neptunium are the spins alone, without the orbital moment, which opposes the spin and is usually as large or larger. The real moments on neptunium, and their order, may be quite different, or they may vanish.", "Neptunium has no stable isotope, so this crystal is radioactive.", "With spin–orbit coupling a gap in r²SCAN+rVV10 is usually too narrow, so it needn't be nearer the real one than the gap without.", "r²SCAN+rVV10 can choose the wrong magnetic order, or give one to a crystal that really has none."], "caution": "Some of these results are doubtful; see the notes after them.", "values": {"formation_energy_eV_per_atom": -1.59, "energy_above_hull_meV_per_atom": 7, "cohesive_energy_eV_per_atom": 4.02, "band_gap_eV": 0.9, "gap_is_direct": true, "least_direct_gap_eV": 0.9, "density_g_per_cm3": 5.61, "volume_Å3_per_atom": 35.3, "magnetic_order": "antiferromagnetic", "kind_of_order_is_decided_in_this_method": true, "net_moment_μB_per_formula_unit": 0.0, "formation_energy_with_spin_orbit_eV_per_atom": -1.584, "band_gap_with_spin_orbit_eV": 0.75, "dimensions_of_bonding": 3, "is_polar": false, "nearest_neighbours_Å": {"Np–Se": 2.67, "Rb–Se": 3.31, "Cs–Se": 3.43}, "neighbours": {"Cs1": "6 Se (4 at 3.43 and 2 at 3.67 Å)", "Cs2": "6 Se at 3.54 to 3.78 Å", "Rb": "6 Se (4 at 3.31 and 2 at 3.50 Å)", "Np": "6 Se at 2.67 to 2.95 Å [NpSe₆ octahedron, uneven bonds, angles 83 to 98°]", "Se1": "2 Np at 2.88 Å (98° apart), 1 Rb at 3.50 Å and 3 Cs (1 at 3.54 and 2 at 3.70 Å)", "Se2": "3 Np (1 at 2.90 and 2 at 2.95 Å) and 3 Cs (1 at 3.67 and 2 at 3.78 Å)", "Se3": "1 Np at 2.67 Å, 2 Rb at 3.31 Å and 3 Cs (2 at 3.43 and 1 at 3.72 Å)"}, "lowest_mixture_of_other_formulas": [{"formula": "CsNpSe2", "space_group": "P6_3/mmc", "share_of_atoms": 0.5, "formation_energy_eV_per_atom": -1.803, "structure_is_from": "Alexandria"}, {"formula": "Cs2Se2", "space_group": "Pbam", "share_of_atoms": 0.25, "formation_energy_eV_per_atom": -1.179, "structure_is_by_analogy": true}, {"formula": "Rb2NpSe3", "space_group": "C2/m", "share_of_atoms": 0.25, "formation_energy_eV_per_atom": -1.604, "structure_is_from": "Alexandria"}], "energy_above_that_mixture_meV_per_atom": 7}, "structure": {"cell": {"a": 20.761, "b": 4.354, "c": 9.844, "beta": 107.82}, "sites": [["Cs", "2a", 0, 0, 0], ["Cs", "4i", 0.3491, 0, 0.6683], ["Rb", "2c", 0, 0, 0.5], ["Np", "4i", 0.3279, 0, 0.1638], ["Se", "4i", 0.1761, 0, 0.6478], ["Se", "4i", 0.1819, 0, 0.044], ["Se", "4i", 0.4629, 0, 0.2345]], "relaxed_in": "r²SCAN+rVV10", "before_relaxation": {"source": "a calculated one from the Alexandria database", "space_group": "C2/m", "cell": {"a": 21.008, "b": 4.384, "c": 9.96, "beta": 107.64}, "sites": [["Cs", "2a", 0, 0, 0], ["Cs", "4i", 0.3462, 0, 0.6642], ["Rb", "2c", 0, 0, 0.5], ["Np", "4i", 0.3267, 0, 0.16], ["Se", "4i", 0.1761, 0, 0.6536], ["Se", "4i", 0.1826, 0, 0.0418], ["Se", "4i", 0.461, 0, 0.232]]}}, "notes_on_the_results": {"notes": ["Through its 6 Se, Np shares edges with 4 Np. That count leaves out Cs and Rb.", "The relaxed crystal is itself among the listed phases, one from Alexandria.", "Its gap is called direct or indirect in the zone of the magnetic cell, which is twice as large as the crystal's primitive cell and folds its bands. r²SCAN puts the filled 5f levels of neptunium too high and the empty ones too low, so the real gap may be much wider than r²SCAN's.", "Its band edges weren't searched for again with spin–orbit coupling, so its gap with that may be too wide."]}, "run_times": {"relaxation_and_ground_state": ["The learned potential PET-OMat, first guess at the structure, which DFT may not use (12 atoms): 11 s on 4 vCPUs (AMD EPYC).", "r²SCAN+rVV10 single point (12 atoms, 24 k-points, spin-polarised): 2.8 min on 4 vCPUs (Intel Xeon).", "r²SCAN+rVV10 single point, 14 runs (spin-polarised): from 41 s (12 atoms, 108 k-points, light settings) to 12 min (24 atoms, 60 k-points, light settings) on 16 vCPUs, summing to 52 min.", "r²SCAN+rVV10 relaxation, 3 runs (spin-polarised): from 4.0 min (12 atoms, 225 k-points, 2 steps) to 5.9 min (24 atoms, 48 k-points, 2 steps) on 16 vCPUs, summing to 15 min.", "r²SCAN+rVV10 relaxation (24 atoms, 36 k-points, spin-polarised, 7 steps): 24 min on 32 vCPUs (Intel Xeon).", "r²SCAN+rVV10 relaxation, with its SCF unconverged (24 atoms, 36 k-points, spin-polarised): 8.0 min on 16 vCPUs (Intel Xeon).", "r²SCAN+rVV10 single point with band energies, 3 runs (24 atoms, spin-polarised): from 11 min (18 k-points, bands at 11 k-points) to 28 min (48 k-points, bands at 77 k-points) on 16 vCPUs (Intel Xeon), summing to 63 min.", "r²SCAN+rVV10+SOC single point with band energies (24 atoms, 18 k-points, bands at 11 k-points): 45 min on 16 vCPUs (Intel Xeon).", "Together these used 62 vCPU-hours."]}}